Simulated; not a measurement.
{"formula": "Cs2Zn3PuF12", "space_group": "R-3m", "property": "band gap", "method": {"name": "HSE06, without phonons or spin–orbit coupling", "program": "dft", "known_error": "We have no test on such magnets, and in our tests on four magnetic dioxides of actinides HSE06 missed the measured gap by 0.3 eV on average."}, "notes": ["The least direct gap is taken within one spin.", "Spin–orbit coupling, which is left out, splits a partly filled f shell, and may change this gap markedly.", "Coordinates of k are in the reciprocal axes of the conventional cell.", "The remaining notes are on the crystal's structure and ground state.", "A partly filled 5f shell has several states in r²SCAN, and a calculation can end in one that is up to 0.1 eV per atom above the lowest, with another gap and another ranking of the magnetic orders.", "r²SCAN puts the filled 5f levels of plutonium too high and the empty ones too low, so the real gap may be much wider than r²SCAN's, as it was by 1.5 to 2 eV in our tests of three dioxides.", "r²SCAN can choose the wrong magnetic order, or give one to a crystal that really has none."], "caution": "The crystal's structure or ground state is in some doubt; see the notes after the results.", "values": {"band_gap_eV": 2.96, "gap_type": "indirect, but nearly direct", "valence_top_at": "Γ", "conduction_bottom_at": "zone-boundary point k = (0, 0.5, 1)", "least_direct_gap_eV": 2.98, "least_direct_gap_at": "Γ", "band_gap_with_spin_orbit_eV": null}, "structure": {"cell": {"a": 7.54, "c": 18.131}, "sites": [["Cs", "6c", 0, 0, 0.3951], ["Zn", "9d", 0.5, 0, 0.5], ["Pu", "3a", 0, 0, 0], ["F", "18h", 0.1271, 0.8729, 0.1634], ["F", "18h", 0.1527, 0.8473, 0.9503]], "relaxed_in": "r²SCAN", "starting_structure": "a calculated one from the Alexandria database"}, "ground_state": {"method": "r²SCAN", "program": "dft", "energy_above_hull_meV_per_atom": 35, "band_gap_eV": 1.07, "band_gap_with_spin_orbit_eV": 1.11, "magnetic_order": "ferromagnetic", "kind_of_order_is_decided_in_this_method": false}, "notes_on_the_results": {"notes": ["Both edges belong to the majority spin.", "HSE06 with spin–orbit coupling isn't set up here for magnets. The change that the coupling makes in r²SCAN would leave a gap of 3.00 eV, but what it does to this partly filled shell there needn't hold in HSE06.", "The remaining notes are on the crystal's structure and ground state.", "The ground state's moments on plutonium are the spins alone, without the orbital moments that spin–orbit coupling brings. The real moments on plutonium, and their order, may be quite different, or they may vanish.", "The magnetic order is undecided, since the lowest states are too close to rank with confidence. The spins lie 7.4 Å or more apart and hardly couple, so they would be paramagnetic at all but the lowest temperatures.", "A run with spin–orbit coupling can settle in several states, so it was started both afresh and from the saved density of a run without the coupling. The start from the density gives the values with the coupling, since it ended 331 meV per Pu atom below the fresh start, which had a gap of 1.08 eV. These starts can't rule out a still lower state. Each run that read the density was on the DFT code, and its time includes a repeat of the run that saved it."]}, "run_times": {"this_property": ["HSE06 single point with band energies, 2 runs (18 atoms, 3×3×3 k-mesh, bands at 3 k-points, spin-polarised): 2.5 to 5.2 min each on 16 vCPUs (Intel Xeon).", "PBEsol+U single point, 2 runs (18 atoms, 2×2×2 k-mesh, spin-polarised): 16 to 31 s each on 4 vCPUs (Intel Xeon).", "PBEsol+U search for the lowest filling of the orbitals (18 atoms, 2×2×2 k-mesh, spin-polarised, light settings): 71 s on 4 vCPUs (Intel Xeon).", "Together these used 2.2 vCPU-hours."]}}